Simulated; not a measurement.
{"formula": "VMo3Se8", "space_group": "P-6m2", "property": "lattice thermal conductivity", "of": {"temperature_K": 300}, "method": {"name": "the phonons' Boltzmann equation with three-phonon, four-phonon and isotope scattering but none by electrons or spins, and wave-like tunnelling between branches, on forces from r²SCAN+rVV10", "program": "The DFT code, phono3py 4.13 and FourPhonon 1.3, with our own scripts for the force constants", "known_error": "In our test of r²SCAN+rVV10 near 300 K on 14 crystals of layers or chains, and none of molecules, it was typically a factor of 1.4 from the measured value, and mostly too high. None of those was a metal or a magnet, or held hydrogen."}, "notes": ["The conductivity is a mean over directions, for the perfect lattice as it is at 0 K, whether or not that survives to this temperature.", "The force constants were fitted to the forces in 90 randomly displaced supercells, without the long-range forces of Born charges, which need a gap.", "Across weak bonds the value is the least sure: in three layered crystals, other random supercells moved it by 11 to 24%, and the ratio of the best direction to the worst by up to 37%.", "The forces are those of the ferromagnetic state that was calculated, at 0 K. Heat that the spins carry is left out, and so is their scattering of phonons. That scattering would lower the lattice's part, above all where the spins are disordered.", "The strongest bonds set the cubic forces' share, which says little of a loosely held atom.", "The carriers' medians are weighted by the heat that each mode carries, and that of the free path needn't be the product of the other two. These medians follow whichever modes still carry the heat, so more scattering can raise them.", "The carriers' speed along a direction is only its part that way, and the figures that name no direction are of the mean.", "Branches are counted from the lowest at each wavevector.", "The phonons' mesh has 675 wavevectors, and a listed mode's share of the heat is that of all its equivalent wavevectors together. The modes nearest Γ also stand for the longer waves that the mesh misses, so their shares, and those of the lowest frequencies, depend on the mesh.", "The grains' walls are taken to scatter every phonon. The values by axis within one grain include tunnelling.", "The crystal is taken as perfectly ordered, and any mixing of its elements on one kind of site, as in a solid solution, would usually lower the conductivity, and greatly if their masses differ widely.", "An element's sites are numbered in the order in which the structure lists them.", "The heat capacity and the diffusivity too are the vibrations' alone.", "The supercells' electrons are smeared by 0.2 eV, which weakens any anomaly that comes from the Fermi surface.", "Wavevectors q are in the reciprocal axes of the conventional cell.", "The remaining notes are on the crystal's structure and ground state.", "r²SCAN+rVV10 can give a metal moments that are too large, or that the real one lacks, and can choose the wrong order."], "caution": "Some of these results are doubtful; see the notes after them.", "structure": {"cell": {"a": 3.315, "c": 26.051}, "sites": [["V", "1a", 0, 0, 0], ["Mo", "1d", "1/3", "2/3", 0.5], ["Mo", "2g", 0, 0, 0.2496], ["Se", "2g", 0, 0, 0.4365], ["Se", "2h", "1/3", "2/3", 0.0609], ["Se", "2i", "2/3", "1/3", 0.1862], ["Se", "2i", "2/3", "1/3", 0.3131]], "relaxed_in": "r²SCAN+rVV10", "starting_structure": "a calculated one, made by putting other elements into a structure from the Materials Project or the Crystallography Open Database and relaxing it with the learned potential PET-OMat"}, "values": {"conductivity_W_per_m_K": 29, "conductivity_by_axis_W_per_m_K": {"a": 43, "b": 43, "c": 1.3}, "isotopically_pure_conductivity_W_per_m_K": 31, "conductivity_in_100_nm_grains_W_per_m_K": 14, "conductivity_by_axis_within_one_100_nm_grain_W_per_m_K": {"a": 20, "b": 20, "c": 0.46}, "frequency_below_which_heat_is_carried_in_100_nm_grains_cm-1": {"50%": 84, "90%": 141}, "percent_of_heat_by_the_lowest_three_branches_in_100_nm_grains": 26, "lattice_thermal_diffusivity_mm2_per_s": 16, "isochoric_heat_capacity_MJ_per_m3_K": 1.84, "heat_carriers": {"median_free_path_nm": 110, "median_speed_km_per_s": 2.8, "median_lifetime_ps": 26, "percent_of_heat_capacity_that_carries_half_the_heat": 3.3}, "heat_carriers_along_the_best_direction": {"median_speed_km_per_s": 2.5, "median_lifetime_ps": 26, "percent_of_heat_capacity_that_carries_half_the_heat": 2.0}, "heat_carriers_along_the_worst_direction": {"median_speed_km_per_s": 1.6, "median_lifetime_ps": 84, "percent_of_heat_capacity_that_carries_half_the_heat": 0.09}, "frequency_below_which_heat_is_carried_cm-1": {"50%": 67, "90%": 125}, "percent_of_heat_by_frequency_cm-1": {"0 to 40": 18, "40 to 60": 27, "60 to 80": 19, "80 to 100": 15, "100 to 120": 10, "120 to 140": 8, "140 to 160": 3, "over 160": 3}, "percent_of_heat_by_branch": {"1": 8, "2": 9, "3": 9, "4": 6, "5": 6, "6": 7, "7 to 36": 54}, "modes_that_carry_the_most_heat": [{"branch": 9, "at": "q = (1/15, 0, 1/3)", "equivalent_wavevectors": 12, "frequency_cm-1": 40, "speed_km_per_s": 5.0, "lifetime_ps": 120, "percent_of_heat": 5.8}, {"branch": 9, "at": "q = (1/15, 0, 0)", "equivalent_wavevectors": 6, "frequency_cm-1": 40, "speed_km_per_s": 5.0, "lifetime_ps": 150, "percent_of_heat": 4.3}, {"branch": 10, "at": "q = (1/15, 0, 1/3)", "equivalent_wavevectors": 12, "frequency_cm-1": 42, "speed_km_per_s": 4.7, "lifetime_ps": 79, "percent_of_heat": 2.3}, {"branch": 3, "at": "q = (1/15, 0, 1/3)", "equivalent_wavevectors": 12, "frequency_cm-1": 25, "speed_km_per_s": 2.9, "lifetime_ps": 120, "percent_of_heat": 1.9}, {"branch": 2, "at": "q = (1/15, 0, 0)", "equivalent_wavevectors": 6, "frequency_cm-1": 24, "speed_km_per_s": 3.0, "lifetime_ps": 150, "percent_of_heat": 1.5}, {"branch": 12, "at": "q = (1/15, 0, 1/3)", "equivalent_wavevectors": 12, "frequency_cm-1": 46, "speed_km_per_s": 4.3, "lifetime_ps": 52, "percent_of_heat": 1.4}, {"branch": 11, "at": "q = (1/15, 0, 1/3)", "equivalent_wavevectors": 12, "frequency_cm-1": 44, "speed_km_per_s": 4.2, "lifetime_ps": 45, "percent_of_heat": 1.3}, {"branch": 4, "at": "q = (1/15, 0, 1/3)", "equivalent_wavevectors": 12, "frequency_cm-1": 26, "speed_km_per_s": 2.8, "lifetime_ps": 87, "percent_of_heat": 0.9}], "heat_capacity_weighted_anharmonic_linewidth_percent_of_frequency": 0.44, "cubic_forces_at_classical_thermal_displacements_percent_of_harmonic": 13, "four_phonon_percent_of_heat_carrying_phonons_scattering": 2, "tunnelling_percent_of_conductivity": 0}, "ground_state": {"method": "r²SCAN+rVV10", "program": "dft", "energy_above_hull_meV_per_atom": 3, "magnetic_order": "ferromagnetic", "kind_of_order_is_decided_in_this_method": false}, "notes_on_the_results": {"notes": ["In r²SCAN+rVV10 the crystal has no gap, or one of under 0.1 eV. Heat that electrons carry, which is most of a good metal's, is left out, and so is their scattering of phonons. In our test, InAs, InSb and black phosphorus, whose calculated gaps are under 0.1 eV, came within 13% of their measured conductivities. Cu, TiC and θ-TaN came within 15% of the lattice's part in published calculations that have that scattering, but W was 4 times as high. Al was about 2 to 3.5 times as high as published even without it. TiN, HfN, TaC and NbC, which were checked for their high values, were 4 to 9 times as high as published lattice parts.", "The conductivity would be 3% higher without four-phonon scattering, and 18% lower in the relaxation-time approximation.", "Our own correction for the longest sound waves, which phono3py's mesh samples poorly, gives 7% of the conductivity.", "By the fitted force constants, the lowest optical mode at Γ is 16 cm⁻¹, moving the atoms mostly perpendicular to c, with 62% of its kinetic energy on Se (31% on Se3 and 31% on Se4) and 38% on Mo (38% on Mo2); and the lowest mode of the waves that double the cell, at A, is 8 cm⁻¹, moving the atoms mostly perpendicular to c, with 62% of its kinetic energy on Se (27% on Se1 and 18% on Se4) and 38% on Mo (21% on Mo2 and 17% on Mo1). Under 40 cm⁻¹ the fit can be off by tens of cm⁻¹, and can hide a weak instability. A mode can be low because its atoms are heavy, so these shares needn't show which atom is held most loosely.", "In its harmonic spectrum, by frozen waves, a mode at Γ or on the zone's boundary is too soft, beside the calculation's noise, to be sure of its frequency or that it's real.", "The remaining notes are on the crystal's structure and ground state.", "The magnetic order is undecided, since the lowest states are too close to rank with confidence.", "The V ions lie on a symmetry axis and, by a rough count from the net moment, may have their d level partly filled, and no run started from a Jahn–Teller distortion that alternates from ion to ion. So r²SCAN+rVV10 could have missed a gap that needs such a distortion, or an order of the orbitals or charges.", "The ground state's bands, in r²SCAN+rVV10, touch or overlap only slightly, and that functional can close a real gap."]}, "run_times": {"this_property": ["Drawing of randomly displaced supercells: 1 s on 4 vCPUs (AMD EPYC).", "r²SCAN+rVV10 single point, 94 runs (spin-polarised): from 36 s (36 atoms, 24 k-points) to 3.1 min (60 atoms, 48 k-points) on 16 vCPUs (AMD EPYC), summing to 2.0 h.", "phono3py and FourPhonon, phonon Boltzmann transport with three-phonon scattering and randomly sampled four-phonon processes, after a fit of force constants to given forces (12 atoms, 675 three-phonon q-points): 5.2 min on 16 vCPUs (AMD EPYC).", "Together these used 34 vCPU-hours."]}}